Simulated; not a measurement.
{"formula": "CeAg2In", "space_group": "Fm-3m", "property": "plasma frequency and Fermi velocity", "method": {"name": "r²SCAN", "program": "The DFT code and BoltzTraP2 26.3.1", "known_error": "In our tests on 28 metals, its plasma frequencies missed the measured ones by 13% in the median and were mostly too high, most of all in the magnets Fe and FeSn, at 1.7 and 2.6 times the measured."}, "notes": ["BoltzTraP2 interpolated the bands from 700 irreducible k-points. The sums over the Fermi surface are at 300 K, without spin–orbit coupling. The plasma frequency is Drude's, unscreened. All electrons are taken to have one mean free path λ, which isn't calculated. Correlations that make electrons heavier are left out.", "These are the figures of the magnetic order that is given, and can change much with that order.", "Where Ce's 4f states lie at the Fermi level, their correlation can make the real velocity and plasma frequency far lower.", "The remaining notes are on the crystal's structure and ground state.", "r²SCAN leaves the 4f electron of trivalent Ce at the Fermi level, which can make an insulator a metal. A partly filled 4f shell has several states in r²SCAN, and a calculation can end in one that is up to 0.1 eV per atom above the lowest.", "r²SCAN can give a metal moments that are too large, or that the real one lacks, and can choose the wrong order."], "caution": "The crystal's structure or ground state is in some doubt; see the notes after the results.", "values": {"plasma_frequency_eV": 3.63, "rms_fermi_velocity_1e5_m_per_s": 5.14, "resistivity_times_mean_free_path_1e-16_ohm_m2": 20.2}, "structure": {"cell": {"a": 7.136}, "sites": [["Ce", "4a", 0, 0, 0], ["Ag", "8c", 0.25, 0.25, 0.25], ["In", "4b", 0.5, 0.5, 0.5]], "relaxed_in": "r²SCAN", "starting_structure": "a measured one from the Crystallography Open Database"}, "ground_state": {"method": "r²SCAN", "program": "dft", "energy_above_hull_meV_per_atom": 8, "magnetic_order": "antiferromagnetic", "kind_of_order_is_decided_in_this_method": false}, "notes_on_the_results": {"notes": ["On their own k-mesh, these sums have 0.43 states per eV and atom at the Fermi level.", "The remaining notes are on the crystal's structure and ground state.", "The magnetic order is undecided, since the states that were compared may fill their orbitals differently."]}, "run_times": {"this_property": ["r²SCAN single point with band energies, 8 runs (8 atoms, 1,372 k-points, spin-polarised): from 56 s (bands at 50 k-points) to 83 s (bands at 350 k-points) on 16 vCPUs (AMD EPYC), summing to 9.3 min.", "BoltzTraP2, band interpolation and Boltzmann transport, 4 runs (8 atoms, 14 bands): from 5 s (275 irreducible k-points) to 13 s (700 irreducible k-points) on 4 vCPUs (AMD EPYC), summing to 32 s.", "Together these used 2.5 vCPU-hours."]}}